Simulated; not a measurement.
{"series": "Core levels of the products of the adsorption of AlMe2(OiPr) on Si(100)", "what_changes": "how the surface is ended", "about": "These values are gathered from the members' own records, and the series may have further members that aren't given here. A pair of members is compared in the methods that have both. The methods disagree on it if two put it in opposite orders, each by more than any stated margin, and it's otherwise too close to tell if one is within that margin. Signs are counted likewise. A percentage is null where the mean size is within the margin. Agreement between methods doesn't show that they're right.", "quantities": [{"quantity": "Al 2p3/2 binding energy from the clean face's vacuum level, in eV", "methods_and_checks": ["Plane-wave PAW DFT in VASP 6.6.1, as the difference of total energies with and without a core hole, corrected on a surface for the hole's periodic images. Each functional takes the same structure, which r²SCAN+rVV10 in our DFT code relaxed, mostly from a learned potential's proposal. Each element's binding energies are tied to one measured line, so the functionals' agreement on their size shows little, and it's their changes between members that test them. The runs have a frozen core, and on our test molecules r²SCAN's 2p shifts of Al, Si, P and S were on average 6 to 7% larger than all-electron PySCF's, by up to 0.6 eV, and some metals' were off by as large a share or more. A small shift whose initial- and final-state parts nearly cancel can be off by a larger one. A member with unlike atoms of an element gives the sort that its note names. Unless the quantity names an element, that atom can be of another element from one member to the next, as the one that binds comes first. Outside metals each face has its own zero, its vacuum level, so a change of binding energy between faces includes that of their potentials, and spectra wouldn't show it as it stands. Members can differ in their site and coverage, and their own records have the known errors."], "members": [{"member": "bare Si(100), with buckled dimers (p(2×2))", "note": "2p3/2 of Al in C4H10AlO, bonded to O and C, and to Si of the surface; its sort is unchecked against measurements", "r²SCAN": 79.26, "HSE06": 79.3, "PBEsol": 79.06}, {"member": "Si(100)-(2×1), with one Cl on each dimer atom", "note": "2p3/2 of Al in C4H10AlO, bonded to O and C, and to Cl of the surface; its sort is unchecked against measurements", "r²SCAN": 79.58, "HSE06": 79.6, "PBEsol": 79.4}, {"member": "Si(100)-(2×1), with one F on each dimer atom", "note": "2p3/2 of Al in C5H13AlO, bonded to 2 C and O, and to F of the surface; its sort is unchecked against measurements", "r²SCAN": 79.2, "HSE06": 79.18, "PBEsol": 79.03}, {"member": "Si(100)-(2×1), with one H on each dimer atom", "note": "2p3/2 of Al in C5H13AlO, bonded to O and 2 C, and to Si of the surface; its sort is unchecked against measurements", "r²SCAN": 77.41, "HSE06": 77.33, "PBEsol": 77.34}], "agreement": {"margin": 0.1, "all methods": {"on_each_member's_sign": {"agree": 4, "disagree": 0}, "on_each_pair's_order": {"agree": 5, "disagree": 0, "too_close_to_tell": 1}}, "HSE06 against r²SCAN": {"on_each_member's_sign": {"agree": 4, "disagree": 0}, "on_each_pair's_order": {"agree": 5, "disagree": 0, "too_close_to_tell": 1}, "mean_difference": -0.01, "mean_absolute_difference_as_percent_of_the_mean_size": 0.1, "mean_absolute_difference_in_changes_between_members_as_percent_of_their_mean_size": 6.1}, "PBEsol against r²SCAN": {"on_each_member's_sign": {"agree": 4, "disagree": 0}, "on_each_pair's_order": {"agree": 5, "disagree": 0, "too_close_to_tell": 1}, "mean_difference": -0.155, "mean_absolute_difference_as_percent_of_the_mean_size": 0.2, "mean_absolute_difference_in_changes_between_members_as_percent_of_their_mean_size": 6.1}}}, {"quantity": "shift from free AlMe2(OiPr)'s Al bonded to O and 2 C, in eV", "methods_and_checks": ["Plane-wave PAW DFT in VASP 6.6.1, as the difference of total energies with and without a core hole, corrected on a surface for the hole's periodic images. Each functional takes the same structure, which r²SCAN+rVV10 in our DFT code relaxed, mostly from a learned potential's proposal. Each element's binding energies are tied to one measured line, so the functionals' agreement on their size shows little, and it's their changes between members that test them. The runs have a frozen core, and on our test molecules r²SCAN's 2p shifts of Al, Si, P and S were on average 6 to 7% larger than all-electron PySCF's, by up to 0.6 eV, and some metals' were off by as large a share or more. A small shift whose initial- and final-state parts nearly cancel can be off by a larger one. A member with unlike atoms of an element gives the sort that its note names. Unless the quantity names an element, that atom can be of another element from one member to the next, as the one that binds comes first. Outside metals each face has its own zero, its vacuum level, so a change of binding energy between faces includes that of their potentials, and spectra wouldn't show it as it stands. Members can differ in their site and coverage, and their own records have the known errors."], "members": [{"member": "bare Si(100), with buckled dimers (p(2×2))", "note": "2p3/2 of Al in C4H10AlO, bonded to O and C, and to Si of the surface; counted from free AlMe2(OiPr)'s Al bonded to O and 2 C; its sort is unchecked against measurements", "r²SCAN": -0.18, "HSE06": -0.13, "PBEsol": -0.31}, {"member": "Si(100)-(2×1), with one Cl on each dimer atom", "note": "2p3/2 of Al in C4H10AlO, bonded to O and C, and to Cl of the surface; counted from free AlMe2(OiPr)'s Al bonded to O and 2 C; its sort is unchecked against measurements", "r²SCAN": 0.14, "HSE06": 0.17, "PBEsol": 0.03}, {"member": "Si(100)-(2×1), with one F on each dimer atom", "note": "2p3/2 of Al in C5H13AlO, bonded to 2 C and O, and to F of the surface; counted from free AlMe2(OiPr)'s Al bonded to O and 2 C; its sort is unchecked against measurements", "r²SCAN": -0.24, "HSE06": -0.25, "PBEsol": -0.34}, {"member": "Si(100)-(2×1), with one H on each dimer atom", "note": "2p3/2 of Al in C5H13AlO, bonded to O and 2 C, and to Si of the surface; counted from free AlMe2(OiPr)'s Al bonded to O and 2 C; its sort is unchecked against measurements", "r²SCAN": -2.03, "HSE06": -2.09, "PBEsol": -2.03}], "agreement": {"margin": 0.1, "all methods": {"on_each_member's_sign": {"agree": 3, "disagree": 0, "too_close_to_tell": 1}, "on_each_pair's_order": {"agree": 5, "disagree": 0, "too_close_to_tell": 1}}, "HSE06 against r²SCAN": {"on_each_member's_sign": {"agree": 4, "disagree": 0}, "on_each_pair's_order": {"agree": 5, "disagree": 0, "too_close_to_tell": 1}, "mean_difference": 0.0025, "mean_absolute_difference_as_percent_of_the_mean_size": 5.8, "mean_absolute_difference_in_changes_between_members_as_percent_of_their_mean_size": 5.6}, "PBEsol against r²SCAN": {"on_each_member's_sign": {"agree": 3, "disagree": 0, "too_close_to_tell": 1}, "on_each_pair's_order": {"agree": 5, "disagree": 0, "too_close_to_tell": 1}, "mean_difference": -0.085, "mean_absolute_difference_as_percent_of_the_mean_size": 13.1, "mean_absolute_difference_in_changes_between_members_as_percent_of_their_mean_size": 6.1}}}, {"quantity": "O 1s binding energy from the clean face's vacuum level, in eV", "methods_and_checks": ["Plane-wave PAW DFT in VASP 6.6.1, as the difference of total energies with and without a core hole, corrected on a surface for the hole's periodic images. Each functional takes the same structure, which r²SCAN+rVV10 in our DFT code relaxed, mostly from a learned potential's proposal. Each element's binding energies are tied to one measured line, so the functionals' agreement on their size shows little, and it's their changes between members that test them. The runs have a frozen core, and on our test molecules r²SCAN's 2p shifts of Al, Si, P and S were on average 6 to 7% larger than all-electron PySCF's, by up to 0.6 eV, and some metals' were off by as large a share or more. A small shift whose initial- and final-state parts nearly cancel can be off by a larger one. A member with unlike atoms of an element gives the sort that its note names. Unless the quantity names an element, that atom can be of another element from one member to the next, as the one that binds comes first. Outside metals each face has its own zero, its vacuum level, so a change of binding energy between faces includes that of their potentials, and spectra wouldn't show it as it stands. Members can differ in their site and coverage, and their own records have the known errors."], "members": [{"member": "bare Si(100), with buckled dimers (p(2×2))", "note": "1s of O in C4H10AlO, bonded to C and Al, and to Si of the surface; its sort is unchecked against measurements", "r²SCAN": 538.19, "HSE06": 538.14, "PBEsol": 538.15}, {"member": "Si(100)-(2×1), with one Cl on each dimer atom", "note": "1s of O in C4H10AlO, bonded to C and Al; its sort is unchecked against measurements", "r²SCAN": 536.24, "HSE06": 536.22, "PBEsol": 536.33}, {"member": "Si(100)-(2×1), with one F on each dimer atom", "note": "1s of O in C5H13AlO, bonded to C and Al, and to Si of the surface; its sort is unchecked against measurements", "r²SCAN": 538.66, "HSE06": 538.67, "PBEsol": 538.65}, {"member": "Si(100)-(2×1), with one H on each dimer atom", "note": "1s of O in C5H13AlO, bonded to C and Al, and to Si of the surface; its sort is unchecked against measurements", "r²SCAN": 537.65, "HSE06": 537.61, "PBEsol": 537.66}], "agreement": {"margin": 0.1, "all methods": {"on_each_member's_sign": {"agree": 4, "disagree": 0}, "on_each_pair's_order": {"agree": 6, "disagree": 0}}, "HSE06 against r²SCAN": {"on_each_member's_sign": {"agree": 4, "disagree": 0}, "on_each_pair's_order": {"agree": 6, "disagree": 0}, "mean_difference": -0.025, "mean_absolute_difference_as_percent_of_the_mean_size": 0.0, "mean_absolute_difference_in_changes_between_members_as_percent_of_their_mean_size": 2.6}, "PBEsol against r²SCAN": {"on_each_member's_sign": {"agree": 4, "disagree": 0}, "on_each_pair's_order": {"agree": 6, "disagree": 0}, "mean_difference": 0.0125, "mean_absolute_difference_as_percent_of_the_mean_size": 0.0, "mean_absolute_difference_in_changes_between_members_as_percent_of_their_mean_size": 5.3}}}, {"quantity": "shift from free AlMe2(OiPr)'s O bonded to C and Al, in eV", "methods_and_checks": ["Plane-wave PAW DFT in VASP 6.6.1, as the difference of total energies with and without a core hole, corrected on a surface for the hole's periodic images. Each functional takes the same structure, which r²SCAN+rVV10 in our DFT code relaxed, mostly from a learned potential's proposal. Each element's binding energies are tied to one measured line, so the functionals' agreement on their size shows little, and it's their changes between members that test them. The runs have a frozen core, and on our test molecules r²SCAN's 2p shifts of Al, Si, P and S were on average 6 to 7% larger than all-electron PySCF's, by up to 0.6 eV, and some metals' were off by as large a share or more. A small shift whose initial- and final-state parts nearly cancel can be off by a larger one. A member with unlike atoms of an element gives the sort that its note names. Unless the quantity names an element, that atom can be of another element from one member to the next, as the one that binds comes first. Outside metals each face has its own zero, its vacuum level, so a change of binding energy between faces includes that of their potentials, and spectra wouldn't show it as it stands. Members can differ in their site and coverage, and their own records have the known errors."], "members": [{"member": "bare Si(100), with buckled dimers (p(2×2))", "note": "1s of O in C4H10AlO, bonded to C and Al, and to Si of the surface; counted from free AlMe2(OiPr)'s O bonded to C and Al; its sort is unchecked against measurements", "r²SCAN": 1.39, "HSE06": 1.39, "PBEsol": 1.23}, {"member": "Si(100)-(2×1), with one Cl on each dimer atom", "note": "1s of O in C4H10AlO, bonded to C and Al; counted from free AlMe2(OiPr)'s O bonded to C and Al; its sort is unchecked against measurements", "r²SCAN": -0.56, "HSE06": -0.53, "PBEsol": -0.59}, {"member": "Si(100)-(2×1), with one F on each dimer atom", "note": "1s of O in C5H13AlO, bonded to C and Al, and to Si of the surface; counted from free AlMe2(OiPr)'s O bonded to C and Al; its sort is unchecked against measurements", "r²SCAN": 1.86, "HSE06": 1.93, "PBEsol": 1.73}, {"member": "Si(100)-(2×1), with one H on each dimer atom", "note": "1s of O in C5H13AlO, bonded to C and Al, and to Si of the surface; counted from free AlMe2(OiPr)'s O bonded to C and Al; its sort is unchecked against measurements", "r²SCAN": 0.86, "HSE06": 0.86, "PBEsol": 0.74}], "agreement": {"margin": 0.1, "all methods": {"on_each_member's_sign": {"agree": 4, "disagree": 0}, "on_each_pair's_order": {"agree": 6, "disagree": 0}}, "HSE06 against r²SCAN": {"on_each_member's_sign": {"agree": 4, "disagree": 0}, "on_each_pair's_order": {"agree": 6, "disagree": 0}, "mean_difference": 0.025, "mean_absolute_difference_as_percent_of_the_mean_size": 2.1, "mean_absolute_difference_in_changes_between_members_as_percent_of_their_mean_size": 3.1}, "PBEsol against r²SCAN": {"on_each_member's_sign": {"agree": 4, "disagree": 0}, "on_each_pair's_order": {"agree": 6, "disagree": 0}, "mean_difference": -0.11, "mean_absolute_difference_as_percent_of_the_mean_size": 9.4, "mean_absolute_difference_in_changes_between_members_as_percent_of_their_mean_size": 5.1}}}, {"quantity": "C 1s binding energy from the clean face's vacuum level, in eV", "methods_and_checks": ["Plane-wave PAW DFT in VASP 6.6.1, as the difference of total energies with and without a core hole, corrected on a surface for the hole's periodic images. Each functional takes the same structure, which r²SCAN+rVV10 in our DFT code relaxed, mostly from a learned potential's proposal. Each element's binding energies are tied to one measured line, so the functionals' agreement on their size shows little, and it's their changes between members that test them. The runs have a frozen core, and on our test molecules r²SCAN's 2p shifts of Al, Si, P and S were on average 6 to 7% larger than all-electron PySCF's, by up to 0.6 eV, and some metals' were off by as large a share or more. A small shift whose initial- and final-state parts nearly cancel can be off by a larger one. A member with unlike atoms of an element gives the sort that its note names. Unless the quantity names an element, that atom can be of another element from one member to the next, as the one that binds comes first. Outside metals each face has its own zero, its vacuum level, so a change of binding energy between faces includes that of their potentials, and spectra wouldn't show it as it stands. Members can differ in their site and coverage, and their own records have the known errors."], "members": [{"member": "bare Si(100), with buckled dimers (p(2×2))", "note": "1s of C in CH3, bonded to 3 H, and to Si of the surface; its sort is unchecked against measurements", "r²SCAN": 289.04, "HSE06": 289.03, "PBEsol": 289.02}, {"member": "Si(100)-(2×1), with one Cl on each dimer atom", "note": "1s of C in CH3, bonded to 3 H, and to Si of the surface; its sort is unchecked against measurements", "r²SCAN": 289.33, "HSE06": 289.39, "PBEsol": 289.29}, {"member": "Si(100)-(2×1), with one F on each dimer atom", "note": "1s of C in C5H13AlO, bonded to 3 H and Al; its sort is unchecked against measurements", "r²SCAN": 288.87, "HSE06": 288.92, "PBEsol": 288.91}, {"member": "Si(100)-(2×1), with one H on each dimer atom", "note": "1s of C in C5H13AlO, bonded to H, O and 2 C; its own record has a doubt; its sort is unchecked against measurements. Its energy was slow to settle, probably as electrons drifted into a level that the hole pulls down, so every functional's value may include some or all of that transfer.", "HSE06": 291.9, "PBEsol": 291.74}]}, {"quantity": "shift from free AlMe2(OiPr)'s C bonded to 3 H and Al, in eV", "methods_and_checks": ["Plane-wave PAW DFT in VASP 6.6.1, as the difference of total energies with and without a core hole, corrected on a surface for the hole's periodic images. Each functional takes the same structure, which r²SCAN+rVV10 in our DFT code relaxed, mostly from a learned potential's proposal. Each element's binding energies are tied to one measured line, so the functionals' agreement on their size shows little, and it's their changes between members that test them. The runs have a frozen core, and on our test molecules r²SCAN's 2p shifts of Al, Si, P and S were on average 6 to 7% larger than all-electron PySCF's, by up to 0.6 eV, and some metals' were off by as large a share or more. A small shift whose initial- and final-state parts nearly cancel can be off by a larger one. A member with unlike atoms of an element gives the sort that its note names. Unless the quantity names an element, that atom can be of another element from one member to the next, as the one that binds comes first. Outside metals each face has its own zero, its vacuum level, so a change of binding energy between faces includes that of their potentials, and spectra wouldn't show it as it stands. Members can differ in their site and coverage, and their own records have the known errors."], "members": [{"member": "bare Si(100), with buckled dimers (p(2×2))", "note": "1s of C in CH3, bonded to 3 H, and to Si of the surface; counted from free AlMe2(OiPr)'s C bonded to 3 H and Al; its sort is unchecked against measurements", "r²SCAN": -0.54, "HSE06": -0.59, "PBEsol": -0.66}, {"member": "Si(100)-(2×1), with one Cl on each dimer atom", "note": "1s of C in CH3, bonded to 3 H, and to Si of the surface; counted from free AlMe2(OiPr)'s C bonded to 3 H and Al; its sort is unchecked against measurements", "r²SCAN": -0.25, "HSE06": -0.23, "PBEsol": -0.39}, {"member": "Si(100)-(2×1), with one F on each dimer atom", "note": "1s of C in C5H13AlO, bonded to 3 H and Al; counted from free AlMe2(OiPr)'s C bonded to 3 H and Al; its sort is unchecked against measurements", "r²SCAN": -0.71, "HSE06": -0.69, "PBEsol": -0.76}, {"member": "Si(100)-(2×1), with one H on each dimer atom", "note": "1s of C in C5H13AlO, bonded to 3 H and Al; counted from free AlMe2(OiPr)'s C bonded to 3 H and Al; its sort is unchecked against measurements", "r²SCAN": -1.67, "HSE06": -1.7, "PBEsol": -1.7}], "agreement": {"margin": 0.1, "all methods": {"on_each_member's_sign": {"agree": 4, "disagree": 0}, "on_each_pair's_order": {"agree": 5, "disagree": 0, "too_close_to_tell": 1}}, "HSE06 against r²SCAN": {"on_each_member's_sign": {"agree": 4, "disagree": 0}, "on_each_pair's_order": {"agree": 5, "disagree": 0, "too_close_to_tell": 1}, "mean_difference": -0.01, "mean_absolute_difference_as_percent_of_the_mean_size": 3.8, "mean_absolute_difference_in_changes_between_members_as_percent_of_their_mean_size": 5.9}, "PBEsol against r²SCAN": {"on_each_member's_sign": {"agree": 4, "disagree": 0}, "on_each_pair's_order": {"agree": 5, "disagree": 0, "too_close_to_tell": 1}, "mean_difference": -0.085, "mean_absolute_difference_as_percent_of_the_mean_size": 10.7, "mean_absolute_difference_in_changes_between_members_as_percent_of_their_mean_size": 9.0}}}, {"quantity": "shift from free AlMe2(OiPr)'s C bonded to H, O and 2 C, in eV", "methods_and_checks": ["Plane-wave PAW DFT in VASP 6.6.1, as the difference of total energies with and without a core hole, corrected on a surface for the hole's periodic images. Each functional takes the same structure, which r²SCAN+rVV10 in our DFT code relaxed, mostly from a learned potential's proposal. Each element's binding energies are tied to one measured line, so the functionals' agreement on their size shows little, and it's their changes between members that test them. The runs have a frozen core, and on our test molecules r²SCAN's 2p shifts of Al, Si, P and S were on average 6 to 7% larger than all-electron PySCF's, by up to 0.6 eV, and some metals' were off by as large a share or more. A small shift whose initial- and final-state parts nearly cancel can be off by a larger one. A member with unlike atoms of an element gives the sort that its note names. Unless the quantity names an element, that atom can be of another element from one member to the next, as the one that binds comes first. Outside metals each face has its own zero, its vacuum level, so a change of binding energy between faces includes that of their potentials, and spectra wouldn't show it as it stands. Members can differ in their site and coverage, and their own records have the known errors."], "members": [{"member": "bare Si(100), with buckled dimers (p(2×2))", "note": "1s of C in C4H10AlO, bonded to H, O and 2 C; counted from free AlMe2(OiPr)'s C bonded to H, O and 2 C; its own record has a doubt; its sort is unchecked against measurements. Its energy was slow to settle, probably as electrons drifted into a level that the hole pulls down, so every functional's value may include some or all of that transfer.", "HSE06": 0.38, "PBEsol": 0.19}, {"member": "Si(100)-(2×1), with one Cl on each dimer atom", "note": "1s of C in C4H10AlO, bonded to H, O and 2 C; counted from free AlMe2(OiPr)'s C bonded to H, O and 2 C; its sort is unchecked against measurements", "r²SCAN": -0.75, "HSE06": -0.73, "PBEsol": -0.78}, {"member": "Si(100)-(2×1), with one F on each dimer atom", "note": "1s of C in C5H13AlO, bonded to H, O and 2 C; counted from free AlMe2(OiPr)'s C bonded to H, O and 2 C; its own record has a doubt; its sort is unchecked against measurements. Its energy was slow to settle, probably as electrons drifted into a level that the hole pulls down, so every functional's value may include some or all of that transfer.", "HSE06": 1.02, "PBEsol": 0.81}, {"member": "Si(100)-(2×1), with one H on each dimer atom", "note": "1s of C in C5H13AlO, bonded to H, O and 2 C; counted from free AlMe2(OiPr)'s C bonded to H, O and 2 C; its own record has a doubt; its sort is unchecked against measurements. Its energy was slow to settle, probably as electrons drifted into a level that the hole pulls down, so every functional's value may include some or all of that transfer.", "HSE06": -0.04, "PBEsol": -0.2}]}, {"quantity": "shift from free AlMe2(OiPr)'s C bonded to 3 H and C, in eV", "methods_and_checks": ["Plane-wave PAW DFT in VASP 6.6.1, as the difference of total energies with and without a core hole, corrected on a surface for the hole's periodic images. Each functional takes the same structure, which r²SCAN+rVV10 in our DFT code relaxed, mostly from a learned potential's proposal. Each element's binding energies are tied to one measured line, so the functionals' agreement on their size shows little, and it's their changes between members that test them. The runs have a frozen core, and on our test molecules r²SCAN's 2p shifts of Al, Si, P and S were on average 6 to 7% larger than all-electron PySCF's, by up to 0.6 eV, and some metals' were off by as large a share or more. A small shift whose initial- and final-state parts nearly cancel can be off by a larger one. A member with unlike atoms of an element gives the sort that its note names. Unless the quantity names an element, that atom can be of another element from one member to the next, as the one that binds comes first. Outside metals each face has its own zero, its vacuum level, so a change of binding energy between faces includes that of their potentials, and spectra wouldn't show it as it stands. Members can differ in their site and coverage, and their own records have the known errors."], "members": [{"member": "bare Si(100), with buckled dimers (p(2×2))", "note": "1s of C in C4H10AlO, bonded to 3 H and C; counted from free AlMe2(OiPr)'s C bonded to 3 H and C; its sort is unchecked against measurements", "r²SCAN": 0.13, "HSE06": 0.11, "PBEsol": 0.0}, {"member": "Si(100)-(2×1), with one Cl on each dimer atom", "note": "1s of C in C4H10AlO, bonded to 3 H and C; counted from free AlMe2(OiPr)'s C bonded to 3 H and C; its sort is unchecked against measurements", "r²SCAN": -0.86, "HSE06": -0.84, "PBEsol": -0.88}, {"member": "Si(100)-(2×1), with one F on each dimer atom", "note": "1s of C in C5H13AlO, bonded to 3 H and C; counted from free AlMe2(OiPr)'s C bonded to 3 H and C; its sort is unchecked against measurements", "r²SCAN": 0.5, "HSE06": 0.52, "PBEsol": 0.38}, {"member": "Si(100)-(2×1), with one H on each dimer atom", "note": "1s of C in C5H13AlO, bonded to 3 H and C; counted from free AlMe2(OiPr)'s C bonded to 3 H and C; its sort is unchecked against measurements", "r²SCAN": -0.37, "HSE06": -0.39, "PBEsol": -0.47}], "agreement": {"margin": 0.1, "all methods": {"on_each_member's_sign": {"agree": 3, "disagree": 0, "too_close_to_tell": 1}, "on_each_pair's_order": {"agree": 6, "disagree": 0}}, "HSE06 against r²SCAN": {"on_each_member's_sign": {"agree": 4, "disagree": 0}, "on_each_pair's_order": {"agree": 6, "disagree": 0}, "mean_difference": 0.0, "mean_absolute_difference_as_percent_of_the_mean_size": 4.3, "mean_absolute_difference_in_changes_between_members_as_percent_of_their_mean_size": 3.5}, "PBEsol against r²SCAN": {"on_each_member's_sign": {"agree": 3, "disagree": 0, "too_close_to_tell": 1}, "on_each_pair's_order": {"agree": 6, "disagree": 0}, "mean_difference": -0.0925, "mean_absolute_difference_as_percent_of_the_mean_size": 19.9, "mean_absolute_difference_in_changes_between_members_as_percent_of_their_mean_size": 7.6}}}, {"quantity": "shift from the substrate's own line, of a surface atom that the species has changed, in eV", "methods_and_checks": ["Plane-wave PAW DFT in VASP 6.6.1, as the difference of total energies with and without a core hole, corrected on a surface for the hole's periodic images. Each functional takes the same structure, which r²SCAN+rVV10 in our DFT code relaxed, mostly from a learned potential's proposal. Each element's binding energies are tied to one measured line, so the functionals' agreement on their size shows little, and it's their changes between members that test them. The runs have a frozen core, and on our test molecules r²SCAN's 2p shifts of Al, Si, P and S were on average 6 to 7% larger than all-electron PySCF's, by up to 0.6 eV, and some metals' were off by as large a share or more. A small shift whose initial- and final-state parts nearly cancel can be off by a larger one. A member with unlike atoms of an element gives the sort that its note names. Unless the quantity names an element, that atom can be of another element from one member to the next, as the one that binds comes first. Outside metals each face has its own zero, its vacuum level, so a change of binding energy between faces includes that of their potentials, and spectra wouldn't show it as it stands. Members can differ in their site and coverage, and their own records have the known errors."], "members": [{"member": "bare Si(100), with buckled dimers (p(2×2))", "note": "2p3/2 of surface Si bonded to 3 Si, and to O of the species; its sort is unchecked against measurements", "r²SCAN": 0.98, "HSE06": 1.0, "PBEsol": 0.89}, {"member": "Si(100)-(2×1), with one Cl on each dimer atom", "note": "2p3/2 of surface Si bonded to 3 Si, and to C of the species; its sort is unchecked against measurements", "r²SCAN": 0.19, "HSE06": 0.19, "PBEsol": 0.16}, {"member": "Si(100)-(2×1), with one F on each dimer atom", "note": "2p3/2 of surface Si bonded to 3 Si, and to O of the species; its sort is unchecked against measurements", "r²SCAN": 1.17, "HSE06": 1.18, "PBEsol": 1.06}, {"member": "Si(100)-(2×1), with one H on each dimer atom", "note": "2p3/2 of surface Si bonded to H and 2 Si, and to O of the species; its sort is unchecked against measurements", "r²SCAN": 1.44, "HSE06": 1.45, "PBEsol": 1.26}], "agreement": {"margin": 0.1, "all methods": {"on_each_member's_sign": {"agree": 4, "disagree": 0}, "on_each_pair's_order": {"agree": 6, "disagree": 0}}, "HSE06 against r²SCAN": {"on_each_member's_sign": {"agree": 4, "disagree": 0}, "on_each_pair's_order": {"agree": 6, "disagree": 0}, "mean_difference": 0.01, "mean_absolute_difference_as_percent_of_the_mean_size": 1.1, "mean_absolute_difference_in_changes_between_members_as_percent_of_their_mean_size": 1.5}, "PBEsol against r²SCAN": {"on_each_member's_sign": {"agree": 4, "disagree": 0}, "on_each_pair's_order": {"agree": 6, "disagree": 0}, "mean_difference": -0.102, "mean_absolute_difference_as_percent_of_the_mean_size": 10.8, "mean_absolute_difference_in_changes_between_members_as_percent_of_their_mean_size": 11.9}}}]}